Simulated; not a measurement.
{"formula": "Au2PdSn", "space_group": "P4/mmm", "property": "Bader charges", "method": {"name": "r²SCAN, with Bader's analysis of the density", "program": "our DFT code", "known_error": "In our tests on over 100 crystals, our DFT code's and VASP's mean charges of an element differed by 0.01 e in the median, and by about 0.3 e at most, in perchlorates, where our DFT code's match a calculation with all the electrons."}, "notes": ["A Bader charge is not an oxidation state: in a salt it's usually smaller, and in an alloy it also counts how the atoms share the space.", "Our own script averages the atoms' charges, and gives any maximum of the density on a bond between two like atoms of a non-metal or metalloid to those atoms.", "Electrons between the atoms, as in an electride, count as an atom's unless the density has a maximum there.", "The values leave out spin–orbit coupling."], "values": {"mean_charges_e": {"Au": -0.32, "Pd": -0.17, "Sn": 0.82}, "mean_basin_volumes_Å3": {"Au": 18.9, "Pd": 16.7, "Sn": 16.7}}, "structure": {"cell": {"a": 4.078, "c": 4.289}, "sites": [["Au", "2e", 0, 0.5, 0.5], ["Pd", "1a", 0, 0, 0], ["Sn", "1c", 0.5, 0.5, 0]], "relaxed_in": "r²SCAN", "starting_structure": "a calculated one from the Alexandria database"}, "ground_state": {"method": "r²SCAN", "program": "our DFT code", "energy_above_hull_meV_per_atom": 101, "magnetic_order": "none"}, "run_times": {"this_property": ["Our DFT code, r²SCAN single point with Bader charges (4 atoms, 2,816 k-points): 22 s on 4 vCPUs (Intel Xeon)."]}}